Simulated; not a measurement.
{"material": "amorphous Ga₀.₆Zr₀.₄O₁.₇ on GaN", "family": "amorphous insulators on GaN and silicon carbide", "design": {"channel": "GaN", "host": "Ga", "guest": "Zr", "share": 0.4, "nitrogen": 0}, "what": "one periodic stack of amorphous Ga₀.₆Zr₀.₄O₁.₇ and GaN(0001), with two interfaces", "formula": "Ga146Zr17H18N120O82", "method": "Quenched from the melt with the learned potential PET-MAD, and partly relaxed in r²SCAN with the channel's inner planes held. The barriers use this stack's line-up, HSE06 edges for the channel, and dielectric-dependent PBE0 edges for the vibrating glass. The channel is two mirrored halves, whose backs are capped with hydrogen and face each other across a gap.", "check_against_measurements": {"summary": "Barriers for holes were compared with 18 photoemission values from three groups, mostly of simple oxides on GaN. A change of insulator within one group's values was 0.63 eV off, against 1.03 eV for predicting no change, but among the metal oxides alone it was hardly better than predicting no change. Barriers for electrons failed the same check (1.6 eV off, no better than no change), and oxynitrides, the interface's own dipole and the other properties are unchecked.", "properties": {"barrier for holes": {"bar": "missed, with an error in a change of 0.63 eV, where 0.5 was allowed and predicting no change gives 1.03", "least_change_taken_as_resolved": "0.65 eV"}}, "failed": {"barrier for electrons": "an error in a change of 1.63 eV, against a bar of 0.50 and 1.60 for predicting no change"}}, "known_limit": "Against 12 measured cases on GaN and SiC, ten of this method's conduction edges were within about 0.8 eV, as often high as low. MgO's was about 3 eV too low, and that of an oxide of Al and Ti 1.5 eV too high. So a change in the barrier for electrons between insulators was no better than predicting none.", "caveats": ["By our own rule, a cell is partly crystallised if its cations' strongest Bragg peak is over half a perfect crystal's. Glassy ones have 0.15 to 0.4 of it, and some lie between.", "The hybrid's gaps of these glasses can miss those of real films by about 2 eV either way. Silica's is 9.9 eV against a measured 8.9 (Afanas'ev and Stesmans, 2000), and MgO's barriers on GaN are 2.3 eV for holes and 0.1 for electrons, against a measured 1.2 and 2.8 (Supardan and colleagues, 2019)."], "against_photoemission": "This very pair wasn't compared. In the check's Ga₂O₃ on GaN, the insulator's conduction edge over the channel's valence edge is 0.38 eV below one group's measured value, and the barrier for holes is within 0.1 eV of one group's measured value. This design may miss by another amount.", "quench_ps": 13.8, "partly_crystallised": false, "strongest_bragg_peak_of_the_cations": 0.172, "barriers_ev": {"electrons": 1.14, "holes": 0.994}, "r2scan_gap_at_one_k_point_ev": 2.396, "largest_force_left_ev_angstrom": 0.07, "structure_from_learned_potential": {"lattice_angstrom": [[9.567, 5.524, 0.0], [-9.567, 5.524, 0.0], [0.0, 0.0, 46.654]], "sites_fractional": [["Ga", 0.0046, 0.5086, 0.6], ["Ga", 0.1698, 0.8374, 0.6002], ["Ga", 0.9989, 0.9988, 0.6053], ["Ga", 0.1657, 0.3334, 0.5998], ["Ga", 0.3378, 0.671, 0.599], ["Ga", 0.3323, 0.1661, 0.6017], ["Ga", 0.5024, 0.5022, 0.6011], ["Ga", 0.6746, 0.8377, 0.5996], ["Ga", 0.4983, 0.0038, 0.6013], ["Ga", 0.6679, 0.3318, 0.603], ["Ga", 0.8322, 0.667, 0.6043], ["Ga", 0.8306, 0.168, 0.6008], ["N", 0.1714, 0.6712, 0.5863], ["N", 0.3337, 0.0033, 0.5864], ["N", 0.1639, 0.1639, 0.5883], ["N", 0.3348, 0.5009, 0.5877], ["N", 0.5057, 0.8394, 0.5876], ["N", 0.5003, 0.3336, 0.5888], ["N", 0.6693, 0.6666, 0.587], ["N", 0.8403, 0.0062, 0.5879], ["N", 0.6655, 0.168, 0.5871], ["N", 0.8334, 0.5026, 0.5888], ["N", 0.9975, 0.833, 0.5895], ["N", 0.9992, 0.3372, 0.5876], ["Ga", 0.167, 0.6673, 0.545], ["Ga", 0.3337, 0.0007, 0.5453], ["Ga", 0.1657, 0.1649, 0.5463], ["Ga", 0.334, 0.4999, 0.5455], ["Ga", 0.5012, 0.8351, 0.5456], ["Ga", 0.5001, 0.3329, 0.5464], ["Ga", 0.6676, 0.6663, 0.5457], ["Ga", 0.8354, 0.0013, 0.546], ["Ga", 0.6665, 0.1672, 0.5457], ["Ga", 0.8327, 0.5006, 0.5465], ["Ga", 0.9988, 0.8333, 0.5468], ["Ga", 0.9998, 0.3338, 0.5457], ["N", 0.0, 0.5, 0.532], ["N", 0.1667, 0.8333, 0.532], ["N", 0.0, 0.0, 0.532], ["N", 0.1667, 0.3333, 0.532], ["N", 0.3333, 0.6667, 0.532], ["N", 0.3333, 0.1667, 0.532], ["N", 0.5, 0.5, 0.532], ["N", 0.6667, 0.8333, 0.532], ["N", 0.5, 0.0, 0.532], ["N", 0.6667, 0.3333, 0.532], ["N", 0.8333, 0.6667, 0.532], ["N", 0.8333, 0.1667, 0.532], ["Ga", 0.0, 0.5, 0.4901], ["Ga", 0.1667, 0.8333, 0.4901], ["Ga", 0.0, 0.0, 0.4901], ["Ga", 0.1667, 0.3333, 0.4901], ["Ga", 0.3333, 0.6667, 0.4901], ["Ga", 0.3333, 0.1667, 0.4901], ["Ga", 0.5, 0.5, 0.4901], ["Ga", 0.6667, 0.8333, 0.4901], ["Ga", 0.5, 0.0, 0.4901], ["Ga", 0.6667, 0.3333, 0.4901], ["Ga", 0.8333, 0.6667, 0.4901], ["Ga", 0.8333, 0.1667, 0.4901], ["N", 0.1667, 0.6667, 0.4763], ["N", 0.3333, 1.0, 0.4763], ["N", 0.1667, 0.1667, 0.4763], ["N", 0.3333, 0.5, 0.4763], ["N", 0.5, 0.8333, 0.4763], ["N", 0.5, 0.3333, 0.4763], ["N", 0.6667, 0.6667, 0.4763], ["N", 0.8333, 1.0, 0.4763], ["N", 0.6667, 0.1667, 0.4763], ["N", 0.8333, 0.5, 0.4763], ["N", 0.0, 0.8333, 0.4763], ["N", 1.0, 0.3333, 0.4763], ["Ga", 0.1667, 0.6667, 0.4344], ["Ga", 0.3333, 1.0, 0.4344], ["Ga", 0.1667, 0.1667, 0.4344], ["Ga", 0.3333, 0.5, 0.4344], ["Ga", 0.5, 0.8333, 0.4344], ["Ga", 0.5, 0.3333, 0.4344], ["Ga", 0.6667, 0.6667, 0.4344], ["Ga", 0.8333, 1.0, 0.4344], ["Ga", 0.6667, 0.1667, 0.4344], ["Ga", 0.8333, 0.5, 0.4344], ["Ga", 0.0, 0.8333, 0.4344], ["Ga", 1.0, 0.3333, 0.4344], ["N", 0.0, 0.5, 0.4207], ["N", 0.1667, 0.8333, 0.4207], ["N", 0.0, 0.0, 0.4207], ["N", 0.1667, 0.3333, 0.4207], ["N", 0.3333, 0.6667, 0.4207], ["N", 0.3333, 0.1667, 0.4207], ["N", 0.5, 0.5, 0.4207], ["N", 0.6667, 0.8333, 0.4207], ["N", 0.5, 0.0, 0.4207], ["N", 0.6667, 0.3333, 0.4207], ["N", 0.8333, 0.6667, 0.4207], ["N", 0.8333, 0.1667, 0.4207], ["Ga", 0.0, 0.5, 0.3787], ["Ga", 0.1667, 0.8333, 0.3787], ["Ga", 0.0, 0.0, 0.3787], ["Ga", 0.1667, 0.3333, 0.3787], ["Ga", 0.3333, 0.6667, 0.3787], ["Ga", 0.3333, 0.1667, 0.3787], ["Ga", 0.5, 0.5, 0.3787], ["Ga", 0.6667, 0.8333, 0.3787], ["Ga", 0.5, 0.0, 0.3787], ["Ga", 0.6667, 0.3333, 0.3787], ["Ga", 0.8333, 0.6667, 0.3787], ["Ga", 0.8333, 0.1667, 0.3787], ["N", 0.1667, 0.6667, 0.365], ["N", 0.3333, 1.0, 0.365], ["N", 0.1667, 0.1667, 0.365], ["N", 0.3333, 0.5, 0.365], ["N", 0.5, 0.8333, 0.365], ["N", 0.5, 0.3333, 0.365], ["N", 0.6667, 0.6667, 0.365], ["N", 0.8333, 1.0, 0.365], ["N", 0.6667, 0.1667, 0.365], ["N", 0.8333, 0.5, 0.365], ["N", 0.0, 0.8333, 0.365], ["N", 1.0, 0.3333, 0.365], ["H", 0.3333, 1.0, 0.3431], ["H", 0.1667, 0.1667, 0.3431], ["H", 0.3333, 0.5, 0.3431], ["H", 0.5, 0.8333, 0.3431], ["H", 0.6667, 0.6667, 0.3431], ["H", 0.6667, 0.1667, 0.3431], ["H", 0.8333, 0.5, 0.3431], ["H", 0.0, 0.8333, 0.3431], ["H", 1.0, 0.3333, 0.3431], ["Ga", 0.0016, 0.5014, 0.9993], ["Ga", 0.1693, 0.8398, 0.9997], ["Ga", 0.996, 0.0025, 0.0008], ["Ga", 0.1649, 0.3326, 0.0009], ["Ga", 0.3383, 0.6679, 0.999], ["Ga", 0.3342, 0.1686, 0.0028], ["Ga", 0.5013, 0.4999, 0.0007], ["Ga", 0.6647, 0.8303, 0.9981], ["Ga", 0.4992, 0.998, 0.0005], ["Ga", 0.6644, 0.3326, 0.9999], ["Ga", 0.8341, 0.6654, 0.9989], ["Ga", 0.8289, 0.1674, 0.0016], ["N", 0.1696, 0.6708, 0.0124], ["N", 0.3357, 0.0019, 0.0148], ["N", 0.164, 0.1664, 0.0145], ["N", 0.3329, 0.4985, 0.0137], ["N", 0.5013, 0.8325, 0.0136], ["N", 0.5012, 0.3344, 0.0149], ["N", 0.6688, 0.6673, 0.0137], ["N", 0.8288, 0.9984, 0.0134], ["N", 0.6632, 0.1665, 0.0142], ["N", 0.8339, 0.4988, 0.0131], ["N", 0.999, 0.8353, 0.0128], ["N", 0.9983, 0.3342, 0.0143], ["Ga", 0.1674, 0.6674, 0.0549], ["Ga", 0.3339, 0.9999, 0.0561], ["Ga", 0.1662, 0.1668, 0.0561], ["Ga", 0.3336, 0.5001, 0.0555], ["Ga", 0.5005, 0.8329, 0.0553], ["Ga", 0.5008, 0.3339, 0.0561], ["Ga", 0.6675, 0.6672, 0.0552], ["Ga", 0.8322, 0.9991, 0.0554], ["Ga", 0.6659, 0.1667, 0.0558], ["Ga", 0.8335, 0.4999, 0.0552], ["Ga", 0.9998, 0.8333, 0.0551], ["Ga", 0.9999, 0.3339, 0.0558], ["N", 0.0, 0.5, 0.0694], ["N", 0.1667, 0.8333, 0.0694], ["N", 0.0, 0.0, 0.0694], ["N", 0.1667, 0.3333, 0.0694], ["N", 0.3333, 0.6667, 0.0694], ["N", 0.3333, 0.1667, 0.0694], ["N", 0.5, 0.5, 0.0694], ["N", 0.6667, 0.8333, 0.0694], ["N", 0.5, 0.0, 0.0694], ["N", 0.6667, 0.3333, 0.0694], ["N", 0.8333, 0.6667, 0.0694], ["N", 0.8333, 0.1667, 0.0694], ["Ga", 0.0, 0.5, 0.1113], ["Ga", 0.1667, 0.8333, 0.1113], ["Ga", 0.0, 0.0, 0.1113], ["Ga", 0.1667, 0.3333, 0.1113], ["Ga", 0.3333, 0.6667, 0.1113], ["Ga", 0.3333, 0.1667, 0.1113], ["Ga", 0.5, 0.5, 0.1113], ["Ga", 0.6667, 0.8333, 0.1113], ["Ga", 0.5, 0.0, 0.1113], ["Ga", 0.6667, 0.3333, 0.1113], ["Ga", 0.8333, 0.6667, 0.1113], ["Ga", 0.8333, 0.1667, 0.1113], ["N", 0.1667, 0.6667, 0.1251], ["N", 0.3333, 1.0, 0.1251], ["N", 0.1667, 0.1667, 0.1251], ["N", 0.3333, 0.5, 0.1251], ["N", 0.5, 0.8333, 0.1251], ["N", 0.5, 0.3333, 0.1251], ["N", 0.6667, 0.6667, 0.1251], ["N", 0.8333, 1.0, 0.1251], ["N", 0.6667, 0.1667, 0.1251], ["N", 0.8333, 0.5, 0.1251], ["N", 0.0, 0.8333, 0.1251], ["N", 1.0, 0.3333, 0.1251], ["Ga", 0.1667, 0.6667, 0.167], ["Ga", 0.3333, 1.0, 0.167], ["Ga", 0.1667, 0.1667, 0.167], ["Ga", 0.3333, 0.5, 0.167], ["Ga", 0.5, 0.8333, 0.167], ["Ga", 0.5, 0.3333, 0.167], ["Ga", 0.6667, 0.6667, 0.167], ["Ga", 0.8333, 1.0, 0.167], ["Ga", 0.6667, 0.1667, 0.167], ["Ga", 0.8333, 0.5, 0.167], ["Ga", 0.0, 0.8333, 0.167], ["Ga", 1.0, 0.3333, 0.167], ["N", 0.0, 0.5, 0.1807], ["N", 0.1667, 0.8333, 0.1807], ["N", 0.0, 0.0, 0.1807], ["N", 0.1667, 0.3333, 0.1807], ["N", 0.3333, 0.6667, 0.1807], ["N", 0.3333, 0.1667, 0.1807], ["N", 0.5, 0.5, 0.1807], ["N", 0.6667, 0.8333, 0.1807], ["N", 0.5, 0.0, 0.1807], ["N", 0.6667, 0.3333, 0.1807], ["N", 0.8333, 0.6667, 0.1807], ["N", 0.8333, 0.1667, 0.1807], ["Ga", 0.0, 0.5, 0.2227], ["Ga", 0.1667, 0.8333, 0.2227], ["Ga", 0.0, 0.0, 0.2227], ["Ga", 0.1667, 0.3333, 0.2227], ["Ga", 0.3333, 0.6667, 0.2227], ["Ga", 0.3333, 0.1667, 0.2227], ["Ga", 0.5, 0.5, 0.2227], ["Ga", 0.6667, 0.8333, 0.2227], ["Ga", 0.5, 0.0, 0.2227], ["Ga", 0.6667, 0.3333, 0.2227], ["Ga", 0.8333, 0.6667, 0.2227], ["Ga", 0.8333, 0.1667, 0.2227], ["N", 0.1667, 0.6667, 0.2364], ["N", 0.3333, 1.0, 0.2364], ["N", 0.1667, 0.1667, 0.2364], ["N", 0.3333, 0.5, 0.2364], ["N", 0.5, 0.8333, 0.2364], ["N", 0.5, 0.3333, 0.2364], ["N", 0.6667, 0.6667, 0.2364], ["N", 0.8333, 1.0, 0.2364], ["N", 0.6667, 0.1667, 0.2364], ["N", 0.8333, 0.5, 0.2364], ["N", 0.0, 0.8333, 0.2364], ["N", 1.0, 0.3333, 0.2364], ["H", 0.3333, 1.0, 0.2583], ["H", 0.1667, 0.1667, 0.2583], ["H", 0.3333, 0.5, 0.2583], ["H", 0.5, 0.8333, 0.2583], ["H", 0.6667, 0.6667, 0.2583], ["H", 0.6667, 0.1667, 0.2583], ["H", 0.8333, 0.5, 0.2583], ["H", 0.0, 0.8333, 0.2583], ["H", 1.0, 0.3333, 0.2583], ["Zr", 0.4329, 0.2777, 0.712], ["O", 0.1983, 0.8139, 0.8575], ["Ga", 0.3673, 0.1637, 0.8938], ["O", 0.0118, 0.608, 0.9024], ["Ga", 0.3308, 0.0122, 0.6619], ["O", 0.7652, 0.3779, 0.799], ["O", 0.2306, 0.0833, 0.6969], ["Ga", 0.8374, 0.0176, 0.7855], ["O", 0.1873, 0.8977, 0.9618], ["O", 0.1752, 0.5238, 0.8544], ["O", 0.5847, 0.9235, 0.6769], ["O", 0.6946, 0.7572, 0.6913], ["Zr", 0.5136, 0.808, 0.9238], ["Ga", 0.6531, 0.1553, 0.9391], ["Zr", 0.379, 0.8874, 0.776], ["Zr", 0.6214, 0.1814, 0.8185], ["Ga", 0.0476, 0.1618, 0.8333], ["O", 0.7844, 0.141, 0.8025], ["Ga", 0.6278, 0.4101, 0.7809], ["O", 0.4825, 0.1281, 0.9191], ["O", 0.8184, 0.6566, 0.6457], ["O", 0.7044, 0.5319, 0.9129], ["Zr", 0.2035, 0.335, 0.7685], ["O", 0.9978, 0.9857, 0.6468], ["O", 0.6491, 0.7977, 0.9591], ["O", 0.433, 0.7653, 0.8783], ["O", 0.1967, 0.8426, 0.6387], ["Zr", 0.2049, 0.682, 0.8839], ["O", 0.0066, 0.0411, 0.96], ["O", 0.0203, 0.2111, 0.6864], ["O", 0.8288, 0.6493, 0.9595], ["O", 0.3626, 0.1404, 0.8548], ["Ga", 0.281, 0.4947, 0.7113], ["O", 0.7138, 0.9661, 0.8603], ["Zr", 0.7909, 0.153, 0.8824], ["O", 0.8163, 0.1857, 0.6399], ["O", 0.6806, 0.2096, 0.858], ["O", 0.1793, 0.1861, 0.8042], ["Ga", 0.2987, 0.968, 0.8376], ["O", 0.5028, 0.8165, 0.7547], ["Ga", 0.198, 0.0628, 0.7766], ["O", 0.216, 0.0124, 0.9119], ["O", 0.9602, 0.2413, 0.8535], ["Ga", 0.1788, 0.5091, 0.9454], ["O", 0.9798, 0.1541, 0.7634], ["O", 0.5232, 0.4895, 0.9618], ["O", 0.5803, 0.3167, 0.7458], ["O", 0.8158, 0.1648, 0.962], ["O", 0.5173, 0.4748, 0.8569], ["O", 0.1429, 0.3151, 0.639], ["Zr", 0.536, 0.7016, 0.6612], ["Zr", 0.3832, 0.3338, 0.8336], ["O", 0.7023, 0.8306, 0.638], ["Ga", 0.1621, 0.0437, 0.9463], ["O", 0.0157, 0.5104, 0.9594], ["O", 0.6731, 0.3395, 0.6426], ["O", 0.1364, 0.3348, 0.9612], ["Ga", 0.8942, 0.3247, 0.7875], ["Ga", 0.488, 0.3241, 0.9428], ["O", 0.1469, 0.5131, 0.6868], ["O", 0.2515, 0.8543, 0.6893], ["O", 0.7925, 0.3002, 0.9142], ["O", 0.9841, 0.2009, 0.906], ["Ga", 0.2213, 0.5395, 0.8173], ["Ga", 0.6447, 0.597, 0.8821], ["Zr", 0.9175, 0.2066, 0.7232], ["O", 0.59, 0.4389, 0.694], ["O", 0.6186, 0.566, 0.7813], ["Ga", 0.119, 0.3531, 0.8797], ["O", 0.3456, 0.649, 0.9598], ["Ga", 0.6579, 0.4831, 0.6583], ["O", 0.0386, 0.5345, 0.6396], ["Ga", 0.9748, 0.1853, 0.9445], ["Ga", 0.8616, 0.8228, 0.6676], ["O", 0.3082, 0.3524, 0.6938], ["Ga", 0.7684, 0.849, 0.8411], ["Zr", 0.2111, 0.6909, 0.6639], ["O", 0.2578, 0.9675, 0.7994], ["O", 0.6626, 0.0811, 0.7197], ["Zr", 0.5073, 0.6595, 0.7807], ["O", 0.5041, 0.2815, 0.8085], ["O", 0.3043, 0.1487, 0.6413], ["O", 0.9629, 0.8273, 0.7029], ["O", 0.3279, 0.1862, 0.9635], ["O", 0.5989, 0.7818, 0.8192], ["O", 0.4073, 0.3277, 0.9094], ["O", 0.4681, 0.9657, 0.8275], ["Ga", 0.3416, 0.9585, 0.936], ["O", 0.3303, 0.7021, 0.7983], ["O", 0.3666, 0.517, 0.75], ["Zr", 0.648, 0.1323, 0.6716], ["O", 0.3605, 0.6876, 0.6393], ["O", 0.5461, 0.0833, 0.7762], ["O", 0.485, 0.1481, 0.6893], ["O", 0.0792, 0.4014, 0.7954], ["O", 0.49, 0.0365, 0.6398], ["O", 0.275, 0.8978, 0.7447], ["Zr", 0.1656, 0.181, 0.6677], ["Zr", 0.6171, 0.8722, 0.7164], ["O", 0.7569, 0.8533, 0.7635], ["O", 0.3177, 0.7984, 0.9198], ["O", 0.7909, 0.7317, 0.8625], ["O", 0.2012, 0.2663, 0.8587], ["O", 0.8378, 0.9963, 0.7163], ["O", 0.8374, 0.2917, 0.6905], ["O", 0.5885, 0.6836, 0.9103], ["O", 0.9161, 0.9845, 0.8191], ["O", 0.1903, 0.4952, 0.907], ["O", 0.1173, 0.3679, 0.7332], ["Ga", 0.6467, 0.1948, 0.7459], ["O", 0.646, 0.314, 0.9597], ["Zr", 0.9898, 0.3487, 0.6609], ["Ga", 0.6693, 0.6456, 0.9429], ["Ga", 0.8961, 0.886, 0.7347], ["O", 0.8399, 0.3049, 0.7501], ["O", 0.2951, 0.2225, 0.7532], ["O", 0.6558, 0.01, 0.9146], ["Zr", 0.8619, 0.5022, 0.928], ["Ga", 0.5282, 0.8567, 0.8468], ["O", 0.522, 0.5241, 0.6411], ["Ga", 0.1579, 0.9103, 0.7169], ["O", 0.5014, 0.9889, 0.9608], ["O", 0.0648, 0.9391, 0.7516], ["O", 0.4227, 0.6753, 0.6986], ["O", 0.3439, 0.4678, 0.806]]}, "structure_after_r2scan": {"lattice_angstrom": [[9.567, 5.524, 0.0], [-9.567, 5.524, 0.0], [0.0, 0.0, 46.654]], "sites_fractional": [["Ga", 0.0045, 0.5079, 0.6], ["Ga", 0.1701, 0.8372, 0.6001], ["Ga", 0.9994, 0.9986, 0.6051], ["Ga", 0.1662, 0.333, 0.5999], ["Ga", 0.3383, 0.6712, 0.5993], ["Ga", 0.3329, 0.1659, 0.6017], ["Ga", 0.5031, 0.5024, 0.6012], ["Ga", 0.6745, 0.8374, 0.5996], ["Ga", 0.4991, 0.0039, 0.6012], ["Ga", 0.6682, 0.3321, 0.603], ["Ga", 0.8326, 0.6672, 0.604], ["Ga", 0.8308, 0.1677, 0.6008], ["N", 0.1717, 0.6708, 0.5864], ["N", 0.3345, 0.0033, 0.5865], ["N", 0.1644, 0.1637, 0.5883], ["N", 0.3352, 0.5011, 0.5878], ["N", 0.5058, 0.8392, 0.5876], ["N", 0.5006, 0.3337, 0.5887], ["N", 0.6697, 0.6667, 0.587], ["N", 0.8407, 0.0061, 0.5879], ["N", 0.666, 0.1684, 0.5871], ["N", 0.8342, 0.5028, 0.5887], ["N", 0.9982, 0.8332, 0.5894], ["N", 0.9998, 0.3369, 0.5876], ["Ga", 0.1672, 0.6673, 0.5451], ["Ga", 0.3338, 0.0008, 0.5454], ["Ga", 0.1657, 0.1649, 0.5463], ["Ga", 0.3339, 0.4999, 0.5457], ["Ga", 0.5013, 0.8351, 0.5457], ["Ga", 0.5001, 0.333, 0.5464], ["Ga", 0.6676, 0.6663, 0.5457], ["Ga", 0.8356, 0.0015, 0.5461], ["Ga", 0.6664, 0.1672, 0.5458], ["Ga", 0.8328, 0.5007, 0.5464], ["Ga", 0.9987, 0.8333, 0.5468], ["Ga", 0.9996, 0.3337, 0.5458], ["N", 0.0, 0.5, 0.532], ["N", 0.1667, 0.8333, 0.532], ["N", 0.0, 0.0, 0.532], ["N", 0.1667, 0.3333, 0.532], ["N", 0.3333, 0.6667, 0.532], ["N", 0.3333, 0.1667, 0.532], ["N", 0.5, 0.5, 0.532], ["N", 0.6667, 0.8333, 0.532], ["N", 0.5, 0.0, 0.532], ["N", 0.6667, 0.3333, 0.532], ["N", 0.8333, 0.6667, 0.532], ["N", 0.8333, 0.1667, 0.532], ["Ga", 0.0, 0.5, 0.4901], ["Ga", 0.1667, 0.8333, 0.4901], ["Ga", 0.0, 0.0, 0.4901], ["Ga", 0.1667, 0.3333, 0.4901], ["Ga", 0.3333, 0.6667, 0.4901], ["Ga", 0.3333, 0.1667, 0.4901], ["Ga", 0.5, 0.5, 0.4901], ["Ga", 0.6667, 0.8333, 0.4901], ["Ga", 0.5, 0.0, 0.4901], ["Ga", 0.6667, 0.3333, 0.4901], ["Ga", 0.8333, 0.6667, 0.4901], ["Ga", 0.8333, 0.1667, 0.4901], ["N", 0.1667, 0.6667, 0.4763], ["N", 0.3333, 1.0, 0.4763], ["N", 0.1667, 0.1667, 0.4763], ["N", 0.3333, 0.5, 0.4763], ["N", 0.5, 0.8333, 0.4763], ["N", 0.5, 0.3333, 0.4763], ["N", 0.6667, 0.6667, 0.4763], ["N", 0.8333, 1.0, 0.4763], ["N", 0.6667, 0.1667, 0.4763], ["N", 0.8333, 0.5, 0.4763], ["N", 0.0, 0.8333, 0.4763], ["N", 1.0, 0.3333, 0.4763], ["Ga", 0.1667, 0.6667, 0.4344], ["Ga", 0.3333, 1.0, 0.4344], ["Ga", 0.1667, 0.1667, 0.4344], ["Ga", 0.3333, 0.5, 0.4344], ["Ga", 0.5, 0.8333, 0.4344], ["Ga", 0.5, 0.3333, 0.4344], ["Ga", 0.6667, 0.6667, 0.4344], ["Ga", 0.8333, 1.0, 0.4344], ["Ga", 0.6667, 0.1667, 0.4344], ["Ga", 0.8333, 0.5, 0.4344], ["Ga", 0.0, 0.8333, 0.4344], ["Ga", 1.0, 0.3333, 0.4344], ["N", 0.0, 0.5, 0.4207], ["N", 0.1667, 0.8333, 0.4207], ["N", 0.0, 0.0, 0.4207], ["N", 0.1667, 0.3333, 0.4207], ["N", 0.3333, 0.6667, 0.4207], ["N", 0.3333, 0.1667, 0.4207], ["N", 0.5, 0.5, 0.4207], ["N", 0.6667, 0.8333, 0.4207], ["N", 0.5, 0.0, 0.4207], ["N", 0.6667, 0.3333, 0.4207], ["N", 0.8333, 0.6667, 0.4207], ["N", 0.8333, 0.1667, 0.4207], ["Ga", 0.0, 0.5, 0.3787], ["Ga", 0.1667, 0.8333, 0.3787], ["Ga", 0.0, 0.0, 0.3787], ["Ga", 0.1667, 0.3333, 0.3787], ["Ga", 0.3333, 0.6667, 0.3787], ["Ga", 0.3333, 0.1667, 0.3787], ["Ga", 0.5, 0.5, 0.3787], ["Ga", 0.6667, 0.8333, 0.3787], ["Ga", 0.5, 0.0, 0.3787], ["Ga", 0.6667, 0.3333, 0.3787], ["Ga", 0.8333, 0.6667, 0.3787], ["Ga", 0.8333, 0.1667, 0.3787], ["N", 0.1667, 0.6667, 0.365], ["N", 0.3333, 1.0, 0.365], ["N", 0.1667, 0.1667, 0.365], ["N", 0.3333, 0.5, 0.365], ["N", 0.5, 0.8333, 0.365], ["N", 0.5, 0.3333, 0.365], ["N", 0.6667, 0.6667, 0.365], ["N", 0.8333, 1.0, 0.365], ["N", 0.6667, 0.1667, 0.365], ["N", 0.8333, 0.5, 0.365], ["N", 0.0, 0.8333, 0.365], ["N", 1.0, 0.3333, 0.365], ["H", 0.3333, 1.0, 0.3431], ["H", 0.1667, 0.1667, 0.3431], ["H", 0.3333, 0.5, 0.3431], ["H", 0.5, 0.8333, 0.3431], ["H", 0.6667, 0.6667, 0.3431], ["H", 0.6667, 0.1667, 0.3431], ["H", 0.8333, 0.5, 0.3431], ["H", 0.0, 0.8333, 0.3431], ["H", 1.0, 0.3333, 0.3431], ["Ga", 0.9997, 0.4988, 0.9993], ["Ga", 0.168, 0.8372, 0.9999], ["Ga", 0.9949, 0.9999, 0.0007], ["Ga", 0.1635, 0.3304, 0.001], ["Ga", 0.3363, 0.6652, 0.999], ["Ga", 0.3328, 0.1663, 0.0025], ["Ga", 0.5002, 0.4977, 0.0006], ["Ga", 0.6629, 0.8275, 0.9981], ["Ga", 0.4978, 0.9954, 0.0004], ["Ga", 0.6624, 0.3294, 0.9996], ["Ga", 0.833, 0.6629, 0.9987], ["Ga", 0.8276, 0.1651, 0.0014], ["N", 0.1679, 0.6682, 0.0124], ["N", 0.3347, 0.0, 0.0147], ["N", 0.163, 0.1643, 0.0144], ["N", 0.332, 0.4964, 0.0136], ["N", 0.4998, 0.83, 0.0136], ["N", 0.5, 0.3321, 0.0147], ["N", 0.6678, 0.665, 0.0136], ["N", 0.8278, 0.9962, 0.0133], ["N", 0.6619, 0.1642, 0.0141], ["N", 0.832, 0.4959, 0.0129], ["N", 0.9979, 0.833, 0.0128], ["N", 0.9971, 0.332, 0.0142], ["Ga", 0.1672, 0.667, 0.0549], ["Ga", 0.3339, 0.9998, 0.056], ["Ga", 0.1661, 0.1666, 0.0561], ["Ga", 0.3335, 0.4998, 0.0555], ["Ga", 0.5003, 0.8327, 0.0553], ["Ga", 0.5007, 0.3337, 0.056], ["Ga", 0.6673, 0.667, 0.0552], ["Ga", 0.832, 0.9988, 0.0554], ["Ga", 0.6657, 0.1665, 0.0557], ["Ga", 0.8332, 0.4995, 0.0551], ["Ga", 0.9995, 0.833, 0.0552], ["Ga", 0.9996, 0.3336, 0.0558], ["N", 0.0, 0.5, 0.0694], ["N", 0.1667, 0.8333, 0.0694], ["N", 0.0, 0.0, 0.0694], ["N", 0.1667, 0.3333, 0.0694], ["N", 0.3333, 0.6667, 0.0694], ["N", 0.3333, 0.1667, 0.0694], ["N", 0.5, 0.5, 0.0694], ["N", 0.6667, 0.8333, 0.0694], ["N", 0.5, 0.0, 0.0694], ["N", 0.6667, 0.3333, 0.0694], ["N", 0.8333, 0.6667, 0.0694], ["N", 0.8333, 0.1667, 0.0694], ["Ga", 0.0, 0.5, 0.1113], ["Ga", 0.1667, 0.8333, 0.1113], ["Ga", 0.0, 0.0, 0.1113], ["Ga", 0.1667, 0.3333, 0.1113], ["Ga", 0.3333, 0.6667, 0.1113], ["Ga", 0.3333, 0.1667, 0.1113], ["Ga", 0.5, 0.5, 0.1113], ["Ga", 0.6667, 0.8333, 0.1113], ["Ga", 0.5, 0.0, 0.1113], ["Ga", 0.6667, 0.3333, 0.1113], ["Ga", 0.8333, 0.6667, 0.1113], ["Ga", 0.8333, 0.1667, 0.1113], ["N", 0.1667, 0.6667, 0.1251], ["N", 0.3333, 1.0, 0.1251], ["N", 0.1667, 0.1667, 0.1251], ["N", 0.3333, 0.5, 0.1251], ["N", 0.5, 0.8333, 0.1251], ["N", 0.5, 0.3333, 0.1251], ["N", 0.6667, 0.6667, 0.1251], ["N", 0.8333, 1.0, 0.1251], ["N", 0.6667, 0.1667, 0.1251], ["N", 0.8333, 0.5, 0.1251], ["N", 0.0, 0.8333, 0.1251], ["N", 1.0, 0.3333, 0.1251], ["Ga", 0.1667, 0.6667, 0.167], ["Ga", 0.3333, 1.0, 0.167], ["Ga", 0.1667, 0.1667, 0.167], ["Ga", 0.3333, 0.5, 0.167], ["Ga", 0.5, 0.8333, 0.167], ["Ga", 0.5, 0.3333, 0.167], ["Ga", 0.6667, 0.6667, 0.167], ["Ga", 0.8333, 1.0, 0.167], ["Ga", 0.6667, 0.1667, 0.167], ["Ga", 0.8333, 0.5, 0.167], ["Ga", 0.0, 0.8333, 0.167], ["Ga", 1.0, 0.3333, 0.167], ["N", 0.0, 0.5, 0.1807], ["N", 0.1667, 0.8333, 0.1807], ["N", 0.0, 0.0, 0.1807], ["N", 0.1667, 0.3333, 0.1807], ["N", 0.3333, 0.6667, 0.1807], ["N", 0.3333, 0.1667, 0.1807], ["N", 0.5, 0.5, 0.1807], ["N", 0.6667, 0.8333, 0.1807], ["N", 0.5, 0.0, 0.1807], ["N", 0.6667, 0.3333, 0.1807], ["N", 0.8333, 0.6667, 0.1807], ["N", 0.8333, 0.1667, 0.1807], ["Ga", 0.0, 0.5, 0.2227], ["Ga", 0.1667, 0.8333, 0.2227], ["Ga", 0.0, 0.0, 0.2227], ["Ga", 0.1667, 0.3333, 0.2227], ["Ga", 0.3333, 0.6667, 0.2227], ["Ga", 0.3333, 0.1667, 0.2227], ["Ga", 0.5, 0.5, 0.2227], ["Ga", 0.6667, 0.8333, 0.2227], ["Ga", 0.5, 0.0, 0.2227], ["Ga", 0.6667, 0.3333, 0.2227], ["Ga", 0.8333, 0.6667, 0.2227], ["Ga", 0.8333, 0.1667, 0.2227], ["N", 0.1667, 0.6667, 0.2364], ["N", 0.3333, 1.0, 0.2364], ["N", 0.1667, 0.1667, 0.2364], ["N", 0.3333, 0.5, 0.2364], ["N", 0.5, 0.8333, 0.2364], ["N", 0.5, 0.3333, 0.2364], ["N", 0.6667, 0.6667, 0.2364], ["N", 0.8333, 1.0, 0.2364], ["N", 0.6667, 0.1667, 0.2364], ["N", 0.8333, 0.5, 0.2364], ["N", 0.0, 0.8333, 0.2364], ["N", 1.0, 0.3333, 0.2364], ["H", 0.3333, 1.0, 0.2583], ["H", 0.1667, 0.1667, 0.2583], ["H", 0.3333, 0.5, 0.2583], ["H", 0.5, 0.8333, 0.2583], ["H", 0.6667, 0.6667, 0.2583], ["H", 0.6667, 0.1667, 0.2583], ["H", 0.8333, 0.5, 0.2583], ["H", 0.0, 0.8333, 0.2583], ["H", 1.0, 0.3333, 0.2583], ["Zr", 0.4369, 0.2768, 0.7121], ["O", 0.1987, 0.8038, 0.8568], ["Ga", 0.3648, 0.1535, 0.8937], ["O", 0.0079, 0.5949, 0.9019], ["Ga", 0.3339, 0.0113, 0.6618], ["O", 0.7636, 0.3704, 0.799], ["O", 0.2343, 0.0814, 0.6968], ["Ga", 0.8388, 0.0121, 0.7856], ["O", 0.1854, 0.8915, 0.9618], ["O", 0.1727, 0.5136, 0.8545], ["O", 0.5847, 0.918, 0.6773], ["O", 0.6992, 0.7566, 0.6909], ["Zr", 0.5115, 0.8001, 0.9238], ["Ga", 0.6488, 0.1468, 0.9387], ["Zr", 0.3783, 0.8791, 0.7759], ["Zr", 0.6193, 0.173, 0.8181], ["Ga", 0.0474, 0.152, 0.834], ["O", 0.7828, 0.1342, 0.802], ["Ga", 0.6273, 0.4041, 0.7812], ["O", 0.4793, 0.114, 0.9177], ["O", 0.8202, 0.6575, 0.6454], ["O", 0.7004, 0.5223, 0.913], ["Zr", 0.2033, 0.3291, 0.7689], ["O", 0.9994, 0.9853, 0.6465], ["O", 0.6453, 0.7916, 0.9591], ["O", 0.4304, 0.7537, 0.8782], ["O", 0.199, 0.8412, 0.6384], ["Zr", 0.2023, 0.6723, 0.8838], ["O", 0.0052, 0.0356, 0.9599], ["O", 0.0223, 0.2082, 0.6864], ["O", 0.8273, 0.6448, 0.9593], ["O", 0.3606, 0.1313, 0.8545], ["Ga", 0.2839, 0.4921, 0.7117], ["O", 0.7111, 0.9564, 0.8604], ["Zr", 0.7887, 0.1441, 0.8823], ["O", 0.8179, 0.1848, 0.6399], ["O", 0.6802, 0.2009, 0.8575], ["O", 0.1784, 0.1784, 0.8047], ["Ga", 0.2983, 0.9592, 0.8374], ["O", 0.5052, 0.81, 0.7551], ["Ga", 0.2, 0.0585, 0.7769], ["O", 0.2109, 0.0038, 0.9115], ["O", 0.9587, 0.2315, 0.8536], ["Ga", 0.175, 0.5031, 0.9454], ["O", 0.9819, 0.1497, 0.7637], ["O", 0.5219, 0.4861, 0.9616], ["O", 0.5812, 0.3114, 0.7458], ["O", 0.8138, 0.1598, 0.9618], ["O", 0.5148, 0.4671, 0.8569], ["O", 0.1435, 0.3119, 0.639], ["Zr", 0.5374, 0.702, 0.6615], ["Zr", 0.3808, 0.3245, 0.834], ["O", 0.7014, 0.8312, 0.6379], ["Ga", 0.1603, 0.0367, 0.9461], ["O", 0.0115, 0.5033, 0.9592], ["O", 0.6747, 0.3412, 0.6423], ["O", 0.1343, 0.3297, 0.9613], ["Ga", 0.8944, 0.3191, 0.7877], ["Ga", 0.4862, 0.3218, 0.9427], ["O", 0.1521, 0.5116, 0.6866], ["O", 0.2532, 0.8518, 0.6891], ["O", 0.7873, 0.2913, 0.9138], ["O", 0.9822, 0.1961, 0.9062], ["Ga", 0.221, 0.5323, 0.8175], ["Ga", 0.6426, 0.5883, 0.8821], ["Zr", 0.9213, 0.2036, 0.7236], ["O", 0.5927, 0.4387, 0.6942], ["O", 0.6187, 0.5602, 0.7808], ["Ga", 0.1174, 0.345, 0.88], ["O", 0.3407, 0.6448, 0.9598], ["Ga", 0.6595, 0.4839, 0.6585], ["O", 0.0393, 0.5306, 0.6395], ["Ga", 0.9729, 0.1792, 0.9447], ["Ga", 0.8646, 0.8231, 0.6675], ["O", 0.3102, 0.3493, 0.694], ["Ga", 0.7664, 0.8404, 0.8412], ["Zr", 0.2101, 0.6883, 0.6637], ["O", 0.2573, 0.9599, 0.7992], ["O", 0.6606, 0.0755, 0.7198], ["Zr", 0.506, 0.6516, 0.7811], ["O", 0.5032, 0.2752, 0.8085], ["O", 0.3059, 0.1467, 0.6412], ["O", 0.967, 0.8282, 0.7025], ["O", 0.3267, 0.1804, 0.9631], ["O", 0.5972, 0.7736, 0.8192], ["O", 0.4057, 0.3184, 0.909], ["O", 0.4676, 0.9574, 0.8272], ["Ga", 0.3384, 0.9499, 0.9358], ["O", 0.3276, 0.6935, 0.798], ["O", 0.3665, 0.5102, 0.7502], ["Zr", 0.6498, 0.127, 0.672], ["O", 0.3607, 0.6863, 0.6394], ["O", 0.5438, 0.0763, 0.7759], ["O", 0.4884, 0.1476, 0.6889], ["O", 0.0791, 0.3964, 0.7953], ["O", 0.4932, 0.035, 0.6399], ["O", 0.2757, 0.8893, 0.7443], ["Zr", 0.1681, 0.179, 0.6679], ["Zr", 0.6193, 0.8681, 0.717], ["O", 0.7606, 0.85, 0.763], ["O", 0.3157, 0.7913, 0.9193], ["O", 0.7889, 0.7218, 0.8622], ["O", 0.1999, 0.2574, 0.8594], ["O", 0.8404, 0.9944, 0.7164], ["O", 0.8397, 0.2872, 0.6907], ["O", 0.5893, 0.6785, 0.91], ["O", 0.914, 0.977, 0.8194], ["O", 0.1911, 0.4884, 0.9072], ["O", 0.1196, 0.3642, 0.7333], ["Ga", 0.6474, 0.1892, 0.7462], ["O", 0.6412, 0.3062, 0.9593], ["Zr", 0.9914, 0.3456, 0.6612], ["Ga", 0.6691, 0.6416, 0.9427], ["Ga", 0.8998, 0.8843, 0.7346], ["O", 0.8404, 0.2987, 0.7502], ["O", 0.2957, 0.2183, 0.7535], ["O", 0.6543, 0.001, 0.9146], ["Zr", 0.8581, 0.4928, 0.9279], ["Ga", 0.5257, 0.8479, 0.8469], ["O", 0.5235, 0.5245, 0.6411], ["Ga", 0.1611, 0.9078, 0.7168], ["O", 0.4987, 0.9829, 0.9607], ["O", 0.0688, 0.9374, 0.7512], ["O", 0.4293, 0.6715, 0.6995], ["O", 0.3434, 0.4604, 0.8063]]}, "definitions": "The barrier for holes is the channel's valence edge less the insulator's, and that for electrons is the insulator's conduction edge less the channel's. By our own rule, the glass's valence edge passes over one filled level for every 20 anions, which in oxides usually puts it 0.2 to 0.7 eV under the highest, and with nitrogen can put it further. Its conduction edge passes over up to as many empty levels that are spread over fewer than ten atoms.", "run_times": ["r²SCAN and HSE06 on the channel's crystal (4 atoms): 11 s on 16 vCPUs (Intel Xeon).", "melt, quench and vibrations of the glass with PET-MAD, 6 runs (108 atoms): 845 to 2,530 s each on 4 vCPUs (AMD EPYC, Intel Xeon).", "r²SCAN relaxation of the glass in the DFT code, 6 runs (108 atoms): 100 to 278 s each on 16 vCPUs (AMD EPYC, Intel Xeon).", "levels of the glass in the DFT code, once with HSE06 and twice with dielectric-dependent PBE0, 6 runs (108 atoms): 224 to 487 s each on 16 vCPUs (AMD EPYC, Intel Xeon).", "melt and quench of the insulator on the channel with PET-MAD, 10 runs (293 atoms): 743 to 3,236 s each on 16 vCPUs (AMD EPYC, Intel Xeon).", "r²SCAN relaxation of the stack in the DFT code, 10 runs (383 atoms): 371 to 941 s each on 16 vCPUs (AMD EPYC, Intel Xeon)."]}